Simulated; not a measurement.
{"material": "KSbO₃/LaScO₃ on KSbO₃(001)", "family": "junctions of perovskite oxides", "design": {"substrate": "KSbO3", "face": "001", "first": "KSbO3", "second": "LaScO3"}, "method": "PAW at 520 eV. Each layer is relaxed in r²SCAN as a strained bulk crystal. Its band edges are those of a dielectric-dependent hybrid, which is PBE0 with its share of exact exchange set once to the inverse of the layer's electronic permittivity in r²SCAN. r²SCAN adds the shifts from a finer k-mesh and from spin–orbit coupling. The potentials at the atoms of an r²SCAN superlattice line up the two layers, whose middles are held while the interfaces relax, and the barriers are the mean of its two interfaces'.", "check_against_measurements": {"summary": "The barrier for holes was compared with five measured junctions (Schafranek et al., 2011; Treske et al., 2015; Baniecki et al., 2017; Kim et al., 2019; Hoffmann et al., 2026), which are too few for a verdict. Two of the five are photoemission values that their authors think 0.3 and 0.4 eV too small, and two more junctions were left out since laboratories disagree. Its mean error was 0.58 eV in a value, more than the measured values' mean size of 0.34 eV, and 0.43 eV in a change between two junctions, which beats predicting no change (0.73 eV) only through one of the five. Two barriers calculated as 1.1 eV were measured as 0.16 and 0.30 eV, and one calculated as −0.54 eV as 0.15 eV. HSE06, which hadn't been chosen beforehand, did better on the same five, with 0.37 eV in a value and 0.16 eV in a change. The barrier for electrons did worse than predicting no change, with a mean error of 1.2 eV on six junctions, whose values were derived from valence offsets and gaps, or from tunnelling fits that their authors call underestimates (Kim et al., 2017 and 2019; Cho et al., 2021). Alloys and the gaps are unchecked.", "properties": {"barrier for holes": {"bar": "missed, with too few cases, an error in a change of 0.43 eV, against a bar of 0.35 and 0.73 for predicting no change, and an error in a value of 0.58 eV, against a bar of 0.17", "least_change_taken_as_resolved": "0.75 eV"}}, "failed": {"barrier for electrons": "an error in a change of 0.83 eV, against a bar of 0.13 and 0.27 for predicting no change"}}, "no_result": "A layer has next to no gap in r²SCAN, so it has no permittivity to set the hybrid by.", "run_times": ["r²SCAN relaxation of a strained layer in the DFT code, 4 runs (20 atoms): 29 to 67 s each on 16 vCPUs (AMD EPYC, Intel Xeon).", "r²SCAN bands and permittivity of a strained layer in the DFT code, with no result: 6 s on 16 vCPUs (AMD EPYC).", "r²SCAN bands and permittivity of a strained layer in the DFT code (20 atoms): 234 s on 16 vCPUs (Intel Xeon).", "r²SCAN relaxation of the superlattice (120 atoms): 552 s on 16 vCPUs (Intel Xeon)."]}